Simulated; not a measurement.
{"formula": "LiAl(NH2)4", "space_group": "P2_1/c", "property": "point defect", "of": {"defect": "interstitial N"}, "method": {"name": "r²SCAN+rVV10 supercell at one k-point, searched from several starting structures in PBEsol, corrected for its size, and set against HSE06's band edges", "program": "VASP 6.6.1, with our DFT code for the band edges and the permittivity, and pydefect 0.10.1 for the correction"}, "notes": ["Charges from +3 to −3 were calculated, in a supercell of 112 atoms whose images lie 10.1 Å apart. There, at one mean-value k-point, away from Γ, VASP relaxed 22 defect structures with PBEsol, and then, with r²SCAN+rVV10, the best at each charge that the defect held. A relaxation stops, often at its first step in the second functional, once it is predicted to gain under 4 meV more in the first or 8 meV in the second, and that gain is counted. One that runs out of steps may have up to 50 meV left. The size correction (after Kumagai and Oba) uses a static permittivity of 3.7 to 4.4 by axis.", "Each charge's spin was chosen at a k-point that splits degenerate levels, and in PBEsol unless another came close there, so a higher one may be the true one. Only its likeliest places were calculated, so a lower one may have been missed. Only the nearest neighbours are listed, so longer bonds may be left out.", "The remaining notes are on the crystal's structure and ground state.", "The gap in r²SCAN+rVV10 is typically 20 to 30% too narrow, by our tests."], "caution": "Some of these results are doubtful; see the notes after them.", "structure": {"cell": {"a": 7.173, "b": 7.07, "c": 11.601, "beta": 126.99}, "sites": [["Li", "4e", 0.1507, 0.0384, 0.3772], ["Al", "4e", 0.3631, 0.7373, 0.3569], ["N", "4e", 0.2063, 0.5404, 0.2252], ["N", "4e", 0.2578, 0.7409, 0.969], ["N", "4e", 0.2618, 0.5381, 0.75], ["N", "4e", 0.3113, 0.2382, 0.017], ["H", "4e", 0.1023, 0.6953, 0.4274], ["H", "4e", 0.1421, 0.5592, 0.6422], ["H", "4e", 0.2088, 0.5474, 0.1385], ["H", "4e", 0.2368, 0.2498, 0.5686], ["H", "4e", 0.2461, 0.115, 0.9605], ["H", "4e", 0.2525, 0.0942, 0.7633], ["H", "4e", 0.3657, 0.7203, 0.5742], ["H", "4e", 0.3913, 0.038, 0.2605]], "relaxed_in": "r²SCAN+rVV10", "starting_structure": "a calculated one from the Open Quantum Materials Database"}, "values": {"stable_charges": null, "transition_levels": null, "formation_energy_with_fermi_level_at_valence_band_top_eV": null, "formation_energy_with_fermi_level_in_mid_gap_eV": null}, "ground_state": {"method": "r²SCAN+rVV10", "program": "our DFT code", "energy_above_hull_meV_per_atom": 0, "magnetic_order": "none"}, "notes_on_the_results": {"notes": ["The band edges are HSE06's, by our DFT code, 5.0 eV apart. Aligned by the mean electrostatic potential, HSE06's valence-band top lies 0.69 eV below r²SCAN+rVV10's, and its conduction-band bottom 0.38 eV above r²SCAN+rVV10's, whose gap is 3.94 eV with the supercell's settings. Unless it is said below, a deep level stays put while those edges move, so its depth changes by that edge's shift.", "The defect's levels aren't settled, since at a charge of +3 and +1 a run didn't finish or didn't settle, and at a charge of −3 the whole cell rearranged. Started from the same rearrangement, the perfect supercell gains nothing that matters in PBEsol, so the rearrangement is the defect's own, and reaches too far for this cell.", "The study goes on without counting those runs of the defect, so none of the numbers below is settled. That leaves no calculated state at a charge of −3, though one there may be stable. It may lie far lower, so any formation energy below may be far too high, and any charge beyond those that were calculated is a guess. As the Fermi level rises through the gap, the defect's charge goes from +3 to +2, then 0, then −1. (+3/+2) lies 0.53 eV above the valence-band top and 4.48 eV below the conduction-band bottom. (+2/0) lies 2.05 eV above the valence-band top and 2.95 eV below the conduction-band bottom. It takes more than one electron at once, but there the charge +1 lies 0.01 eV higher, so near that a negative U isn't shown. (0/−1) lies 4.12 eV above the valence-band top and 0.89 eV below the conduction-band bottom.", "At a charge of −1, it has 1 H at 1.02 Å, and one N atom has moved 0.8 Å away from it. At a charge of 0, with one unpaired electron and 95% of the atoms' spin on two N, it has 1 H at 1.03 Å, and one H atom has moved 1.8 Å off its site. At a charge of +2, with one unpaired electron and 88% of the atoms' spin on two N, it has 1 N at 1.18 Å, and one H atom has moved 3.3 Å off its site. At a charge of +3, it has 1 N at 1.11 Å, and one H atom has moved 3.5 Å off its site.", "Formation energy, not settled: 3.23 eV with the Fermi level in mid-gap (−1.40 eV at the valence-band top and 2.34 eV at the conduction-band bottom), with a chemical potential, counted from the element at 0 K, of −1.03 eV for N, in equilibrium with N₂ gas at 1000 K and 1 bar, solid AlN from the Materials Project and solid LiNH₂ from the Materials Project. By these energies the crystal can't form from H₂ and N₂ at 1000 K and 1 bar (−0.71 eV for H and −1.03 eV for N), so the growth that needs the least of those gases is taken, whether or not it is the best. Where the energy is below zero, the defect would form until it had moved the Fermi level.", "At a charge of +2 the defect can capture an electron from the conduction-band bottom, which frees 2.94 eV. Its luminescence isn't settled, since its levels aren't, so these numbers are only for information. The atoms then rearrange, by 5.9 amu^½ Å in mass-weighted distance, and give 2.13 eV to phonons, so the emission peaks at 0.81 eV. Of that relaxation, 0.26 eV is the correction for the cell's size, mostly for the ions' polarisation beyond it. The motion and its forces are only those within the cell. An atom moves by 1.5 Å or more, so that distance is too long if a like site lies nearer. By the forces that set off that motion, the phonons' mean energy is 70 meV, and so the Huang–Rhys factor is 31. That makes the band 0.91 eV wide at half its height in the cold, and 0.97 eV at 300 K. The two states' parabolas cross 0.08 eV up, which is the classical barrier to capture without light. Any error in HSE06's gap passes into these energies. This capture is at the level (+2/+1), 2.06 eV above the valence-band top and 2.94 eV below the conduction-band bottom. That isn't among the levels above, since the state at a charge of +1 misses being stable by 0.01 eV where it comes nearest. In that state, it has 1 H at 1.05 Å and 1 N at 1.25 Å, and 2 H atoms have moved 1.6 to 1.9 Å off their sites.", "At a charge of +3, +1 and −3 at least one starting structure didn't settle, or rearranged the whole cell, and is left out. The search stops at a charge of +3, though the defect has more electrons to lose. So a level may be missing, and the formation energy too high where the Fermi level is low.", "These further numbers aren't settled. A state at a charge of −3 isn't counted, since the whole cell rearranged. If it is counted, then by r²SCAN+rVV10's own states, at +3, +2, +1, 0, −1 and −3, the uncounted state at a charge of −3 misses being stable by 2.35 eV.", "The remaining notes are on the crystal's structure and ground state.", "Learned potentials relaxed some other structures of this formula and put them higher, and DFT didn't calculate them, so one may still be lower."], "on_the_method": {"known_error": "This sort of defect wasn't checked systematically, but donors' levels deeper than 0.1 eV were 0.4 eV from measured ones on average, and anion vacancies' 0.6 eV; formation energies were 0.5 eV off for Schottky and Frenkel pairs, nearly all in halides, and a like calculation of neutral oxygen vacancies was 0.8 eV off."}}, "run_times": {"this_property": ["Our DFT code, r²SCAN single point, 2 runs (56 atoms): 7 s (96 k-points) and 12 s (24 k-points) on 16 vCPUs.", "Our DFT code, r²SCAN single point with band energies, 3 runs (56 atoms): from 5 s (24 k-points, bands at 5 k-points) to 14 s (48 k-points, bands at 4 k-points) on 16 vCPUs, summing to 28 s.", "Our DFT code, HSE06 single point (56 atoms, 12 k-points): 1.9 min on 16 vCPUs (Intel Xeon).", "Our DFT code, r²SCAN DFPT Γ-point phonons, permittivity and Born charges with their ground state (56 atoms, 24 k-points, further k-points of its own for the field's response): 1.9 min on 16 vCPUs (Intel Xeon).", "pydefect, finite-size charge corrections, 36 runs: 2 to 5 s each on 4 vCPUs (AMD EPYC), summing to 92 s.", "Its runs, timed or not, include those on the perfect crystal, and any on an element, but not those behind its hull of competing phases."]}}